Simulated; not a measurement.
{"formula": "NiPdGe2", "space_group": "Pmn2_1", "property": "plasma frequency and Fermi velocity", "method": {"name": "r²SCAN", "program": "The DFT code and BoltzTraP2 26.3.1", "known_error": "In our tests on 28 metals, its plasma frequencies missed the measured ones by 13% in the median and were mostly too high, most of all in the magnets Fe and FeSn, at 1.7 and 2.6 times the measured."}, "notes": ["BoltzTraP2 interpolated the bands from 720 irreducible k-points. The sums over the Fermi surface are at 300 K, without spin–orbit coupling. The plasma frequency is Drude's, unscreened. All electrons are taken to have one mean free path λ, which isn't calculated. Correlations that make electrons heavier are left out."], "caution": "The crystal's structure or ground state is in some doubt; see the notes after the results.", "values": {"plasma_frequency_eV": 5.02, "rms_fermi_velocity_1e5_m_per_s": 7.2, "resistivity_times_mean_free_path_1e-16_ohm_m2": 14.5, "lowest_plasma_frequency_eV": 4.63, "highest_plasma_frequency_eV": 5.24, "resistivity_times_mean_free_path_along_best_axis_1e-16_ohm_m2": 12.4, "resistivity_times_mean_free_path_along_worst_axis_1e-16_ohm_m2": 17.9}, "structure": {"cell": {"a": 3.504, "b": 5.576, "c": 6.058}, "sites": [["Ni", "2a", 0, 0.249, 0], ["Pd", "2a", 0, 0.7412, 0.1171], ["Ge", "2a", 0, 0.0559, 0.388], ["Ge", "2a", 0, 0.5726, 0.7218]], "relaxed_in": "r²SCAN", "starting_structure": "a calculated one from the Open Quantum Materials Database"}, "ground_state": {"method": "r²SCAN", "program": "dft", "energy_above_hull_meV_per_atom": 45, "magnetic_order": "none"}, "notes_on_the_results": {"notes": ["The plasma frequency is 5.24 eV along b, 5.17 along a and 4.63 along c, with a root mean square of 5.02. On their own k-mesh, these sums have 0.28 states per eV and atom at the Fermi level.", "The resistivity times λ is 12.4 × 10⁻¹⁶ Ω m² along b, 14.2 along a and 17.9 along c, with a harmonic mean of 14.5.", "The remaining notes are on the crystal's structure and ground state.", "Another structure of this formula, one from the Materials Project in space group Pmc2_1, lies 31 meV per atom below the crystal."]}, "run_times": {"this_property": ["r²SCAN single point with band energies (8 atoms, 400 k-points, bands at 117 k-points): 35 s on 4 vCPUs (Intel Xeon).", "r²SCAN single point with band energies, 4 runs (8 atoms, 400 k-points): from 12 s (bands at 320 k-points) to 33 s (bands at 720 k-points) on 16 vCPUs, summing to 82 s.", "BoltzTraP2, band interpolation and Boltzmann transport, 3 runs (8 atoms): from 7 s (4 bands, 295 irreducible k-points) to 9 s (5 bands, 720 irreducible k-points) on 4 vCPUs (Intel Xeon), summing to 25 s.", "Together these used 26 vCPU-minutes."]}}